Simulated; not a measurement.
{"formula": "C2H18N8O8P2", "space_group": "P-1", "property": "Bader charges", "method": {"name": "r²SCAN+rVV10, with Bader's analysis of the density", "program": "our DFT code", "known_error": "In our tests on over 100 crystals, our DFT code's and VASP's mean charges of an element differed by 0.01 e in the median, and by about 0.3 e at most, in perchlorates, where our DFT code's match a calculation with all the electrons."}, "notes": ["Sites are numbered by element in the order of the structure's list, and are given only where an element's atoms differ by 0.05 e or more.", "A Bader charge is not an oxidation state: in a salt it's usually smaller, and in an alloy it also counts how the atoms share the space.", "Our own script averages the atoms' charges, and gives any maximum of the density on a bond between two like atoms of a non-metal or metalloid to those atoms.", "The remaining notes are on the crystal's structure and ground state.", "The gap in r²SCAN+rVV10 is typically 20 to 30% too narrow, by our tests."], "structure": {"cell": {"a": 6.736, "b": 6.649, "c": 7.363, "alpha": 84.74, "beta": 80.24, "gamma": 81.77}, "sites": [["C", "2i", 0.0567, 0.2425, 0.4457], ["H", "1a", 0, 0, 0], ["H", "1d", 0.5, 0, 0], ["H", "2i", 0.0752, 0.2329, 0.7211], ["H", "2i", 0.0888, 0.2382, 0.1655], ["H", "2i", 0.22, 0.7055, 0.6319], ["H", "2i", 0.221, 0.7159, 0.3945], ["H", "2i", 0.3142, 0.2156, 0.26], ["H", "2i", 0.4119, 0.3314, 0.6163], ["H", "2i", 0.4132, 0.086, 0.6369], ["H", "2i", 0.444, 0.488, 0.8447], ["P", "2i", 0.2874, 0.7487, 0.9995], ["O", "2i", 0.0572, 0.8239, 0.0336], ["O", "2i", 0.3086, 0.5829, 0.8544], ["O", "2i", 0.3624, 0.6537, 0.1741], ["O", "2i", 0.4071, 0.9213, 0.9067], ["N", "2i", 0.1536, 0.2425, 0.5897], ["N", "2i", 0.1608, 0.2318, 0.2765], ["N", "2i", 0.1454, 0.7494, 0.5231], ["N", "2i", 0.3668, 0.2147, 0.5606]], "relaxed_in": "r²SCAN+rVV10", "starting_structure": "a calculated one from the Materials Project"}, "values": {"mean_charges_e": {"C": 1.82, "H": 0.52, "P": 3.87, "O": -1.51, "N": -1.08}, "charges_of_unlike_sites_e": {"H1": 0.67, "H2": 0.67, "H3": 0.5, "H4": 0.5, "H5": 0.49, "H6": 0.51, "H7": 0.5, "H8": 0.4, "H9": 0.43, "H10": 0.66, "O1": -1.51, "O2": -1.49, "O3": -1.54, "O4": -1.52, "N1": -0.94, "N2": -1.33, "N3": -1.33, "N4": -0.71}, "mean_basin_volumes_Å3": {"C": 4.2, "H": 2.5, "P": 2.9, "O": 17.1, "N": 15.3}}, "ground_state": {"method": "r²SCAN+rVV10", "program": "our DFT code", "energy_above_hull_meV_per_atom": 96, "magnetic_order": "none"}, "run_times": {"this_property": ["Our DFT code, r²SCAN+rVV10 single point with Bader charges (38 atoms, 140 k-points): 38 s on 16 vCPUs (AMD EPYC)."]}}